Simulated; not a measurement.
{"formula": "SrCrO3", "space_group": "P4/mmm", "property": "magnetocrystalline anisotropy and orbital moments", "method": {"name": "r²SCAN with spin–orbit coupling, by second variation with a local stand-in for r²SCAN's exchange–correlation kernel in the spins' response", "program": "dft", "known_error": "On 20 ferromagnetic metals in our tests, given their measured structures and orders, it had the measured easy direction for 15 and the anisotropy constant within a factor of two for 10, but another order can reverse its sign."}, "notes": ["These values belong to the calculated collinear order, which may well not be the real one, and another order would have others.", "The finest k-mesh has 3,456 points, with 72 empty bands and a smearing of 0.1 eV.", "An element's sites are numbered as they come in the structure.", "The remaining notes are on the crystal's structure and ground state.", "r²SCAN+U can choose the wrong magnetic order, or give one to a crystal that really has none.", "With a U, an order of the d orbitals can distort a crystal far more than it really does."], "caution": "The crystal's structure or ground state is in some doubt; see the notes after the results.", "values": {"anisotropy_constant_MJ_per_m3": null}, "structure": {"cell": {"a": 3.786, "c": 3.883}, "sites": [["Sr", "1a", 0, 0, 0], ["Cr", "1d", 0.5, 0.5, 0.5], ["O", "1c", 0.5, 0.5, 0], ["O", "2e", 0, 0.5, 0.5]], "relaxed_in": "r²SCAN+U (U = 1 eV on Cr)", "starting_structure": "a calculated one from the Materials Project"}, "ground_state": {"method": "r²SCAN+U", "program": "dft", "energy_above_hull_meV_per_atom": 46, "magnetic_order": "antiferromagnetic", "kind_of_order_is_decided_in_this_method": false}, "notes_on_the_results": {"notes": ["None of the figures below is given as a value, since it is an oxide or a halide that comes out as a metal, which is often false and then spoils the anisotropy.", "Spin–orbit coupling is added to the collinear state by second variation. In r²SCAN the spin moments within atomic spheres are Cr ±1.64, O2 ±0.04 μB. This calculation leaves out the U, so its moments and gap differ from the ground state's.", "The spins come out lying in the plane at right angles to c. Along c they cost 0.104 meV per magnetic atom more, so K = −0.300 MJ/m³, to within about 0.042 from the k-points and their smearing.", "Orbital moments within atomic spheres, in second variation, with the spins along c and then along a, and positive where parallel to the atom's spin: Cr −0.030 and −0.037; O2 −0.001 and 0.002 μB.", "In the calculated order, spins are parallel out to 3.79 Å, and opposed in all of the Cr–Cr pairs at 3.88 Å and in none at 5.35 Å. The real crystal's pattern can be another.", "The remaining notes are on the crystal's structure and ground state.", "The crystal's structure is within 0.1 Å of space group Pm-3m.", "The crystal's relaxation began in space group Pm-3m with 5 atoms in the primitive cell, and didn't keep that symmetry.", "Another structure of this formula, one built by analogy with a form of SrMoO₃, in space group P4/mmm, which starts out like the crystal and relaxes to a lower minimum, lies 14 meV per atom below the crystal.", "The Cr ions lie on a symmetry axis and, by a rough count from the net moment, may have their d level partly filled. Uniform strains that split it led to no clearly lower state, but no run started from a Jahn–Teller distortion that alternates from ion to ion. So r²SCAN+U could have missed a gap that needs such a distortion, or an order of the orbitals or charges.", "The crystal comes out as a metal with its U, which suits insulators: a U favours moments, and an order of charges or orbitals that would open a gap can be missed."]}, "run_times": {"this_property": ["r²SCAN single point with force-theorem magnetic anisotropy (10 atoms, 432 k-points, spin-polarised): 37 s on 4 vCPUs (Intel Xeon).", "r²SCAN single point with force-theorem magnetic anisotropy (10 atoms, 432 k-points, 3,456-point k-mesh for the non-self-consistent bands, spin-polarised): 31 s on 16 vCPUs (AMD EPYC).", "pymatgen, Ewald sums of magnetic dipoles: 1 s on 4 vCPUs (AMD EPYC).", "Together these used 11 vCPU-minutes."]}}